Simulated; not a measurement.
{"formula": "Mg14NiCoO16", "space_group": "P4/mmm", "property": "magnetic ground state among collinear orders", "method": {"name": "r²SCAN+U (U = 2.4 eV on Ni and 2.3 eV on Co)", "program": "dft", "known_error": "On oxides and halides with a U in our tests, it told rightly whether a magnet has a net moment or is an antiferromagnet in 158 of 184, missed measured ordered moments by 0.3 μB on average, and gave an order to 10 of 11 that really have none. Its competing phases and elements may have used any of our builds. Put on one zero, their energies agreed within 0.13 meV per atom in nine of ten, but about one magnetic run in fifty ended in another state."}, "notes": ["The moments are spins alone, and a site's is that within a sphere whose radius is about 0.4 of its atom's shortest bond.", "A label such as O5 counts that element's sites, in the structure's order.", "In our tests on oxides, the gap in r²SCAN with a U missed measured ones by 0.5 eV on average, and was about as often too wide as too narrow."], "caution": "Some of these results are doubtful; see the notes after them.", "values": {"magnetic_order": "antiferromagnetic", "kind_of_order_is_decided_in_this_method": true, "net_moment_μB_per_formula_unit": 0.0, "site_moments_μB": {"Ni": [1.68, -1.68], "Co": [2.59, -2.59], "O5": [0.04, -0.04], "O6": [0.04, -0.04]}, "list_of_orders": [{"order": "the ground state's order (spins opposed in all of the Ni–Ni pairs at 4.21 Å, all of the Co–Co pairs at 4.21 Å and all of the Co–Ni pairs at 5.95 Å)", "energy_meV_per_magnetic_atom": -42}, {"order": "spins opposed in all of the Ni–Ni pairs at 4.21 Å, all of the Co–Co pairs at 4.21 Å and half of the Co–Ni pairs at 5.95 Å", "energy_meV_per_magnetic_atom": -41}, {"order": "spins opposed in all of the Ni–Ni pairs at 4.21 Å, all of the Co–Co pairs at 4.21 Å and none of the Co–Ni pairs at 5.95 Å", "energy_meV_per_magnetic_atom": -41}, {"order": "Co opposed to Ni (spins opposed in none of the Ni–Ni pairs at 4.21 Å, none of the Co–Co pairs at 4.21 Å and all of the Co–Ni pairs at 5.95 Å)", "energy_meV_per_magnetic_atom": -1.5}, {"order": "parallel spins", "energy_meV_per_magnetic_atom": 0}]}, "structure": {"cell": {"a": 8.412, "c": 4.207}, "sites": [["Mg", "2e", 0, 0.5, 0.5], ["Mg", "4k", 0.2495, 0.2495, 0.5], ["Mg", "4l", 0.2489, 0, 0], ["Mg", "4n", 0.2499, 0.5, 0], ["Ni", "1b", 0, 0, 0.5], ["Co", "1d", 0.5, 0.5, 0.5], ["O", "1a", 0, 0, 0], ["O", "1c", 0.5, 0.5, 0], ["O", "2f", 0, 0.5, 0], ["O", "4j", 0.25, 0.25, 0], ["O", "4m", 0.2506, 0, 0.5], ["O", "4o", 0.2468, 0.5, 0.5]], "relaxed_in": "r²SCAN+U (U = 2.4 eV on Ni and 2.3 eV on Co)", "starting_structure": "a calculated one from the Materials Project"}, "ground_state": {"method": "r²SCAN+U", "program": "dft", "energy_above_hull_meV_per_atom": 1}, "notes_on_the_results": {"notes": ["By their coarse meshes of k-points, the list's energies can be several meV off.", "Spins are opposed in all of the Co–Co pairs at 4.21 Å and in all of the Ni–Ni pairs at 4.21 Å. The pairs that O bridges at over 140° are Co–O–Co at 4.21 Å (180°), all opposed; and Ni–O–Ni at 4.21 Å (180°), all opposed.", "This is the lowest state found from nine collinear starts. The list's distances and energies, per Ni or Co atom, are from rougher runs with fewer k-points, on the structure relaxed from parallel spins. With the two compared states relaxed and with the full k-points, this state lies 42 meV per Ni or Co atom below parallel spins. The list leaves out further states, from −24 up.", "The electrons with a U may settle in several states, and this is the lowest that a search found in this cell. The orbitals with a U have less symmetry than the starting structure, and the atoms were free to follow. A run that starts from free atoms' orbitals, with high parallel spins, ends instead in a metal. That lies 25 meV per atom above the lowest state that a search of the orbitals finds, with both on a starting guess that a learned potential had relaxed and DFT hadn't."]}}